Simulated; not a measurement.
{"formula": "TiRh3", "space_group": "Pm-3m", "property": "sound speeds, the Debye temperature, and rough estimates of the thermal conductivity", "method": {"name": "Christoffel's equation for sound, starting from the crystal as relaxed in revPBE", "program": "dft", "run_in": "revPBE", "by_quantity": ["Debye temperature, longitudinal speed of sound, transverse speed of sound: revPBE, from the elastic constants"], "in_general": "The elastic constants, from strained cells in the ground state's own method, give the speeds and the Debye temperature. Cahill's model gives the conductivity of a glass, and Slack's formula a rough one for the crystal, with no scattering calculated and the anharmonicity guessed from Poisson's ratio. In our test on 51 measured crystals, with r²SCAN's elastic constants, Slack's was typically off by a factor of 2.6, either way. The ground state's own program gives the stresses. Our own scripts fit the elastic constants to them, and apply the published formulas."}, "values": {"longitudinal_sound_speed_of_a_polycrystal_in_km/s": 6.13, "shear_sound_speed_of_a_polycrystal_in_km/s": 3.48, "Debye_mean_of_the_sound_speeds_in_km/s": 3.84, "highest_sound_speed_in_any_direction_in_km/s": 6.52, "lowest_sound_speed_in_any_direction_in_km/s": 2.85, "acoustic_impedance_of_a_polycrystal_in_MRayl": 62.8, "Debye_temperature_from_the_elastic_constants_in_K": 469, "least_lattice_thermal_conductivity_at_300_K_by_Cahill's_model_in_W/(m_K)": 1.05, "lattice_thermal_conductivity_at_300_K_by_Slack's_formula_in_W/(m_K)": null}, "structure": {"cell": {"a": 3.866}, "sites": [["Ti", "1a", 0, 0, 0], ["Rh", "3c", 0, 0.5, 0.5]], "relaxed_in": "revPBE", "starting_structure": "a measured one from the Crystallography Open Database"}, "notes_on_the_results": {"notes": ["Sound, from the elastic constants by the DFT code's revPBE: in a polycrystal 6.13 km/s lengthwise and 3.48 in shear, from a bulk modulus of 220 GPa, a shear modulus of 124 GPa and a density of 10.25 g/cm³. Its acoustic impedance is 62.8 MRayl.", "The three waves' speeds in km/s are 5.68, 3.97 and 3.97 along a. Over all directions they range from 2.85 to 6.52.", "Debye temperature: 469 K, from a mean speed of 3.84 km/s, which is over the single crystal's directions and weights the slowest waves most.", "Cahill's model gives 1.05 W/(m K) at 300 K for the conductivity that its lattice would have as a glass, which is roughly the least that it could have.", "In revPBE it is a metal, whose electrons carry and scatter heat, so Slack's estimate is left out."]}, "run_times": {"this_calculation": ["revPBE relaxation in a fixed cell for the elastic constants, 2 runs (4 atoms, 19×19×19 k-mesh, 1 step): 5 to 6 s each on 16 vCPUs (AMD EPYC)."]}}